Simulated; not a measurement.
{"formula": "Rb3CaF6", "space_group": "P-1", "property": "refractive index and optical absorption", "method": {"name": "r²SCAN by independent particles, moved to HSE06's gap, without excitons, local fields, phonons or spin–orbit coupling", "program": "dft", "known_error": "We have no test on magnets, and in our tests on 54 other crystals with direct gaps over 1.2 eV, it missed the refractive index measured below the gap by 3% on average."}, "notes": ["The onsets share the error of HSE06's gap. We have no test on such magnets, and in our tests on 44 magnetic insulators of 3d metals HSE06 missed the measured gap by 0.7 eV on average.", "Coordinates of k are in the reciprocal axes of the conventional cell.", "The remaining notes are on the crystal's structure and ground state.", "Where the moments lie on non-metals, the gap in r²SCAN can be far narrower than a hybrid functional's.", "r²SCAN can choose the wrong magnetic order, or give one to a crystal that really has none."], "caution": "Some of these results are doubtful; see the notes after them.", "structure": {"cell": {"a": 5.605, "b": 6.646, "c": 6.813, "alpha": 95.77, "beta": 113.6, "gamma": 114.42}, "sites": [["Rb", "1a", 0, 0, 0], ["Rb", "2i", 0.4591, 0.1866, 0.7283], ["Ca", "1g", 0, 0.5, 0.5], ["F", "2i", 0.0595, 0.7848, 0.3389], ["F", "2i", 0.2285, 0.7715, 0.8261], ["F", "2i", 0.501, 0.6025, 0.6179]], "relaxed_in": "r²SCAN", "starting_structure": "a calculated one from the Alexandria database"}, "values": {"refractive_index_at_long_wavelengths": 1.51, "electronic_permittivity": 2.29, "refractive_index_at_589_nm": 1.62, "refractive_index_at_589_nm_by_polarisation": {"at 37° from b": 1.41, "at 51° from a": 1.42, "at 39° from a": 1.97}, "birefringence_at_long_wavelengths": 0.311, "birefringence_at_589_nm": 0.565, "abbe_number": null, "onset_of_direct_absorption_at_1_per_μm_eV": 2.62, "onset_above_band_gap_eV": 0.13, "onset_of_direct_absorption_at_10_per_μm_eV": 2.68, "direct_absorption_at_589_nm_per_μm": 0, "efficiency_of_an_ideal_solar_cell_0.5_μm_thick_by_direct_absorption_percent": 9.3}, "ground_state": {"method": "r²SCAN", "program": "dft", "energy_above_hull_meV_per_atom": 70, "magnetic_order": "ferromagnetic", "kind_of_order_is_decided_in_this_method": false}, "notes_on_the_results": {"notes": ["Every transition is moved up by 1.61 eV, which makes the least direct gap 2.57 eV, as in HSE06. The band gap in HSE06 is 2.49 eV, and without phonons nothing is absorbed between the two.", "The transition across r²SCAN's least direct gap, at a point near k = (0.48, −0.13, 0.15), is forbidden or nearly so: its Kane energy 2|p|²/m is under 0.01 eV. No transition at that point up to 3.0 eV higher has a mean Kane energy of 1 eV.", "Some polarisation reaches 1 per μm at 2.61 eV, and each has done so by 8.53 eV. But they don't all reach it at once until 8.68 eV.", "Up to 10 eV, the mean ε₂, smoothed by 0.1 eV, has peaks of 2.9 at 2.9 eV and 2.0 at 5.2 eV.", "The mean index rises by 0.2782 from 656 to 486 nm, for an Abbe number of 2.2, which doesn't count, since the crystal absorbs at or near those wavelengths.", "Sunlight (AM1.5G) offers 6.4 mA/cm² above the band gap of 2.49 eV, of which a film 500 nm thick on a mirror, with no reflection at its front, absorbs 4.7 by direct transitions. With only the radiative loss of a perfect absorber with that gap, a film's efficiency would be 9.3%. That is as uncertain as the absorption near the edge.", "The shift exceeds the gap that it corrects, so the strength of the absorption near the edge is uncertain. Where that absorption is strong, the index is uncertain too, even at long wavelengths. In a magnet one shift for all transitions is crude, and those within an ion's own shell, which colour many such crystals, are missing.", "The remaining notes are on the crystal's structure and ground state.", "The magnetic order is undecided, since the lowest states are too close to rank with confidence."]}, "run_times": {"this_property": ["HSE06 single point with band energies (10 atoms, 36 k-points, bands at 11 k-points, spin-polarised): 28 s on 16 vCPUs (Intel Xeon).", "r²SCAN single point with independent-particle optics (10 atoms, 224 k-points, 112-point k-mesh for the optics, 85 bands, k·p interpolation between the k-points, spin-polarised): 43 s on 16 vCPUs (Intel Xeon).", "r²SCAN single point with independent-particle optics (10 atoms, 224 k-points, 1 k-point for the optics, 20 empty bands, spin-polarised): 52 s on 16 vCPUs (Intel Xeon).", "Together these used 33 vCPU-minutes."]}}